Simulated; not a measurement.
{"property": "core-level binding energies and their shifts (XPS)", "surface": "bare α-Al₂O₃(0001)", "species": "CO (carbon monoxide), adsorbed whole. Its C is bonded to 1 Al of the surface.", "structure_from": "r²SCAN+rVV10 in our DFT code relaxed it, after a search with a learned potential. It's the lowest structure found in which the adsorbate stays whole, and its reactions, which may lead lower, weren't searched for. In that functional it lies at -0.75 eV from the clean slab and the free adsorbate.", "series": ["Core levels after adsorption of light diatomic gases on bare α-Al₂O₃(0001), changing the molecule", "Core levels after adsorption of CO on bare oxides, changing the oxide", "Core levels after adsorption of CO on bare Al₂O₃, changing its form and face", "Core levels after adsorption of CO on α-Al₂O₃(0001), changing how the surface is ended"], "slab": "The slab was cut from the bulk crystal, with 4 Al–O₃–Al layers, of which the lowest is held. Its back is bare and relaxed. Here its cell has 56 Al, 85 O and C in all, on 1.37 nm², which makes 0.73 of the added species per nm².", "definition": "A binding energy is the energy that takes one electron out of that atom's core shell, with the other electrons relaxed and the nuclei held, as in the main line of an X-ray photoelectron spectrum (XPS). It counts from the clean face's vacuum level, with the substrate's own lines held where they are on the clean face, as spectra are aligned in practice. A measured spectrum counts from the sample's Fermi level, and so lies several eV lower, so it's the distances between the lines here, the substrate's included, that compare with one. A shift is this line less the other, so that a positive one is a higher binding energy. Its initial-state part is the change in the depth of the shell's Kohn–Sham level without a hole, and its final-state part is the rest, which is negative where the hole is better screened. Satellites, multiplets and vibrations are left out.", "method": "Plane-wave PAW DFT in VASP 6.6.1, in r²SCAN, HSE06 and PBEsol, all on that one structure, with a cutoff of 450 eV, real-space projectors, Gaussian smearing of 0.05 eV, the Γ point, and the Coulomb kernel cut off across the vacuum. The PAW files are Al_GW, O and C. Each energy is the difference of two self-consistent total energies, with and without the hole (ΔSCF). The hole is spherical and has no spin, and the rest of the core is frozen. The runs have no spin. The electron leaves the slab. Our own classical correction turns the thin slab, with a hole in every cell, into a thick solid with one hole. It treats the hole as a charge in a layered dielectric (after Komsa and Pasquarello, Phys. Rev. Lett. 110, 095505, 2013), whose permittivity is the slab's own answer to a field in r²SCAN. With a hole the bands' fillings are held, with few or no empty bands, so VASP's warnings of too few bands and of their order are expected. The energy is minimised until a step gains under 3 meV, or for at most 16 steps (twice, if those still gain over 30), in PBEsol from the ground state's orbitals, and then in each other functional from the last one's. That aims at the state which grows out of the ground state, though where the hole pulls an empty level down, electrons can drift into it. Charges are Bader's, from critic2, and count the hole's own. They're only a rough guide to a shift, since a hole makes its atom's basin swell, and the border between two atoms of one element moves easily. So a species' gain of Bader electrons overstates what the hole draws from the slab, most of all where its atom is bonded to the surface. A bond here is a distance within about 0.4 Å of the sum of two covalent radii.", "scale": "The calculation gives only differences, so each functional is made to match one measured line of each element, which no shift depends on: C 1s at 290.84 eV in CH4 gas (as given by Wang and Chong, 2025); O 1s at 539.9 eV in H2O gas (as given by Ozaki et al., 2016); Al 2p3/2 at 72.7 eV from the Fermi level in aluminium (as given by Preobrajenski et al., 2021), with HSE06 made to match r²SCAN on AlCl3 gas instead. ", "known_errors": "Our lab check was on OH, water and small molecules on oxides, half of them on TiO₂. r²SCAN missed 14 measured shifts between two lines of one element in one sample by 0.30 eV on average, or 11% of their mean size (HSE06 by 0.31 eV and PBEsol by 0.29 eV), and by 1.1 at most, and had the right sign in 14 of the 14 of 0.2 eV or more. It missed 4 distances between lines of unlike elements by 0.34 eV on average, or 0.16% (HSE06 by 0.26 eV and PBEsol by 0.53 eV), and by 0.5 at most. That met our own marks. The scale of Al is set in a metallic crystal, and carries over to other materials less well. On such scales r²SCAN's binding energies of gases were off from measurements by -0.1 to +0.1 eV for Sn, -1.2 to -0.3 eV for Ti, -1.1 to -0.3 eV for Cr, +0.3 to +0.4 eV for Fe and +0.2 to +0.9 eV for Co (at most 0.3%), and no other element was tested. A distance between such a line and another element's has that error too, and shifts between like compounds should be surer. On the molecules by which we chose the PAW files, r²SCAN's shifts differed on average from those of all-electron PySCF, whose whole core relaxes, by 0.05 eV for C (1%; 10 molecules; 0.03 eV in the final-state part alone), 0.03 eV for O (2%; 8 molecules; 0.05 eV in the final-state part alone) and 0.15 eV for Al (6%; 6 molecules; 0.09 eV in the final-state part alone). In tests on a few insulators and semiconductors, a line moved by 0.03 eV on average and 0.16 at most with the holes twice as far apart, at the same coverage (21 holes, in PBEsol); by 0.03 eV on average and 0.10 at most with a thicker slab (9 holes, in PBEsol); by 0.01 eV on average and 0.08 at most with a finer k-mesh (15 holes, in PBEsol); by 0.03 eV on average and 0.13 at most with a cutoff of 600 eV and exact projectors (9 holes, in r²SCAN). Between our thin slabs of one compound, the distance of the substrate's own lines from each other varies by up to about 0.4 eV (0.7 in SrTiO₃). No shift of a surface species from a free molecule was checked against measurements, and such a one also has the error of the face's vacuum level. The lines are for this coverage, and include the field of the species in the other cells. In three PBEsol tests outside metals, a quarter of the coverage moved a line by 0.14 to 0.37 eV, or 14 to 27% of the species' change to the vacuum level. A line also depends on its structure: bonds 0.02 Å shorter moved one molecule's Hf 4f by 0.22 eV.", "substrate": {"about": "Its own lines are of a hole on one atom near the clean slab's middle, which is only 3 Å under its outermost atoms, moved by their initial-state shifts to the mean of that element's atoms there.", "binding_energy_eV": {"Al 2p3/2": {"r²SCAN": 78.69, "HSE06": 78.57, "PBEsol": 78.47}, "O 1s": {"r²SCAN": 535.34, "HSE06": 535.24, "PBEsol": 535.46}}, "electronic_permittivity_in_the_slab's_middle_in_r²SCAN": 3.2, "change_of_the_vacuum_level_from_the_clean_face's_in_r²SCAN_eV": -0.36}, "lines": [{"line": "C 1s", "atom": "C1", "which_is": "C in CO, bonded to O, and to Al of the surface", "atoms_like_it_with_itself": 1, "bond_lengths_ang": {"O": [1.12], "surface Al": [2.15]}, "height_over_the_clean_face's_outermost_heavy_atom_ang": 2.3, "binding_energy_eV": {"r²SCAN": null, "HSE06": null, "PBEsol": null}}, {"line": "O 1s", "atom": "O2", "which_is": "O in CO, bonded to C", "atoms_like_it_with_itself": 1, "bond_lengths_ang": {"C": [1.12]}, "height_over_the_clean_face's_outermost_heavy_atom_ang": 3.5, "binding_energy_eV": {"r²SCAN": null, "HSE06": null, "PBEsol": null}}, {"line": "Al 2p3/2", "atom": "Al3", "which_is": "surface Al bonded to 3 O, and to C of the species", "atoms_like_it_with_itself": 1, "bond_lengths_ang": {"O": [1.7, 1.7, 1.7], "species C": [2.15]}, "height_over_the_clean_face's_outermost_heavy_atom_ang": 0.2, "binding_energy_eV": {"r²SCAN": 78.8, "HSE06": 78.75, "PBEsol": 78.67}, "shifts": [{"from": "the substrate's own line", "eV": {"r²SCAN": 0.11, "HSE06": 0.18, "PBEsol": 0.19}, "initial-state_part_in_r²SCAN_eV": -0.33, "final-state_part_in_r²SCAN_eV": 0.44}], "in_r²SCAN": {"bader_charge_without_and_with_the_hole_e": [2.46, 2.93], "correction_for_the_hole's_images_already_included_eV": 2.19}}], "agreement_of_the_functionals": {"shifts_whose_sign_they_agree_on": 1, "shifts_whose_sign_they_disagree_on": 0, "their_mean_span": "0.08 eV, or 78% of the shifts' mean size"}, "clean_face's_top_atoms'_binding_energies_in_r²SCAN_eV": ["Al bonded to 3 O, 0.0 Å deep: 79.04", "O bonded to 3 Al, 0.1 Å deep: 535.48", "Al bonded to 6 O, 1.0 Å deep: 78.19", "Al bonded to 6 O, 1.3 Å deep: 78.65"], "structure": {"about": "In Å, with z along the outward normal. The atoms with lines are numbered, and the rest of the species and the slab's nearest atoms follow.", "cell_ang": [[12.576, 0.0, 0.0], [-6.288, 10.891, 0.0], [0.0, 0.0, 21.0]], "atoms": ["C1 0.00 0.00 0.00", "O2 -0.01 -0.03 1.12", "Al3 0.01 0.03 -2.14", "O 1.57 -0.56 -2.50", "O -0.26 1.67 -2.50", "O -1.27 -1.03 -2.50", "O -1.51 0.65 -4.65", "O 0.23 -1.61 -4.65", "O 1.32 1.03 -4.65", "Al -0.88 -2.56 -3.36", "Al -1.78 2.09 -3.35", "Al 2.69 0.54 -3.35", "O -2.90 0.99 -2.48", "O 0.63 -2.98 -2.48", "O 2.30 2.06 -2.48", "Al 1.80 -2.04 -3.63", "Al 0.91 2.61 -3.63", "Al -2.67 -0.49 -3.63", "Al 0.01 0.03 -5.51"]}, "run_times": ["the ground state of a slab in VASP, in PBEsol and then r²SCAN and then HSE06, with its answer to a field (142 atoms): 1,963 s on 16 vCPUs (AMD EPYC).", "a core hole of a slab in VASP, in PBEsol and then r²SCAN and then HSE06, 3 runs (142 atoms): 880 to 1,454 s each on 16 vCPUs (AMD EPYC, Intel Xeon)."]}